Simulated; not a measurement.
{"step": "Mo(OH)Cl* → Mo(OH)* + Cl*", "face": "β-Mo₂N(001)", "about": "Part of a network of reactions for the thermal atomic layer deposition of Mo2N on itself. The slab was cut from the crystal at rev-vdW-DF2's lattice (a = 4.244, c = 7.987 Å), and is 10.3 Å thick, with its lowest 67% of atoms held and Mo and N outermost. In rev-vdW-DF2 it had the lowest surface energy of 12 endings with the film's own formula, of 8 low-index faces that aren't polar, each in its smallest cell. In rev-vdW-DF2's tests of this slab with Cl, CO and an adatom, a finer k-mesh than the energies' moved an energy of adsorption by up to 0.03 eV (1.3%), a wider cell (where the site was the same) by 0.01 eV (0.4%), and more held layers by 0.01 eV (0.6%), where the percentages are of those energies' mean size. In rev-vdW-DF2 3.5% of the bulk crystal's phonon modes are imaginary, down to 125i cm⁻¹, so it may distort, though this slab didn't. By that functional's static energies this ending would take up more N wherever the film is stable, so a lone fragment here binds to a face that would probably be partly covered. Vibrations are taken on a rigid slab, so by the reduced mass the stretch of a bond to one of its N, other than H's, can be a quarter or more too low. The film is taken to be this form of the crystal, though it may grow in another, or be amorphous.", "method": "Plane-wave PAW DFT in our DFT code. rev-vdW-DF2 made the structures and vibrations, from starts that learned potentials proposed, and r²SCAN+rVV10, optB88-vdW and RPBE are single points on those structures. optB88-vdW is close kin to rev-vdW-DF2, so their agreement shows little, and RPBE has no dispersion, so it binds large fragments too weakly. A star marks what is adsorbed. Each fragment is alone in its cell on a clean face, where a film that grows is crowded and rough. Energies are electronic, with no zero-point energy unless they say so. The slab is Mo72N36, with its lowest 72 atoms held, in a cell of 1.08 nm² by 27.5 Å, with a dipole correction. Its k-mesh is 2×2 shifted for structures and 3×3 shifted for energies, which are extrapolated from a Gaussian smearing of 0.2 eV. Each energy had a search for lower electronic states. rev-vdW-DF2's also tested for a magnet, and the other methods have spin only where it found one. Wavenumbers are with the slab held still, so by the reduced mass the stretch of a bond to one of its atoms is too low, by up to about half where that atom is much the lighter. Reactants and products are each at their lowest found, and apart, from runs that aren't among those timed here. Atoms count as bonded within 1.22 times the sum of their covalent radii plus 0.1 Å, and hollows of different stacking aren't told apart.", "search": "The learned potential PET-MAD began 18 scans and 40 guesses with the bonds half made, and refined the lowest, which it also tried at 24 other places. Another learned potential climbed from 32 copies of the lowest tops. DFT tried 4 of the lowest paths, and a lower one may exist. Moves between sites and conformers are taken to be faster than the step. One calculator jumped between all these structures, which is the likely cause of any warning on its trajectory's energy.", "known_errors": ["Against 15 barriers of small molecules on Ru, Rh, Ir and NiAl, derived from measurements (three are those of functionals that match molecular beams, one of them RPBE), the mean absolute error was 0.41 eV (46% of the mean size) in rev-vdW-DF2, 0.50 (55%) in r²SCAN+rVV10, 0.35 (39%) in optB88-vdW and 0.16 (18%) in RPBE. On average rev-vdW-DF2 put the 7 from the gas 0.56 eV (77%) too low, the 5 splittings on the surface 0.29 eV (31%) too low and the 3 recombinations 0.28 eV (22%) too high. In rev-vdW-DF2, 29 differences between them of over 0.2 eV (0.87 on average) were 58% off, and 86% had the right sign. So rev-vdW-DF2 missed our pass mark (0.2 eV and 25%, with differences under 50% off and 85% right in sign). RPBE met it. Trends between faces are barely tested. No measured case had a halogen, a precursor or a large ligand, or was on Mo or a silicide.", "In all 26 whole reactions that were checked against tabulated enthalpies (of metal halides, carbonyls and RuO₄), all four methods put the way from the gaseous precursor to the film too far uphill, by a mean 1.6 to 1.9 eV a molecule (47% to 57% of the mean size). Their spread doesn't show this error, and how it's shared among the steps is unknown.", "A random 162 steps were searched again on PET-MAD alone, about three times as hard and from another seed. In rev-vdW-DF2 its top was over 0.1 eV lower (about 14% of a typical barrier) in 24, and that much higher in 11. Only 10 of the lower ones were converged saddles that lead to the products, and those were at most 0.5 eV lower.", "As a test of the program alone, VASP made r²SCAN+rVV10 single points on the same structures for 1099 steps of smaller fragments without spin. Its barriers differed from our DFT code's by a mean 0.004 eV (0.6% of their mean size), and by at most 0.03."], "outcome": "The top is a saddle that was converged on DFT's forces, with a negative curvature along its mode. DFT relaxations from its two sides gave the structures before and after it. Those could stop at 0.05 eV/Å, so either may be a shelf and no true minimum.", "top_above_the_reactants_eV": {"rev-vdW-DF2": 0.78, "r²SCAN+rVV10": 0.78, "optB88-vdW": 0.82, "RPBE": 0.61, "range": "0.21 eV, 28% of their mean size (0.04 eV without RPBE)"}, "reaction_energy_eV": {"rev-vdW-DF2": 0.46, "r²SCAN+rVV10": 0.52, "optB88-vdW": 0.51, "RPBE": 0.35, "range": "0.17 eV, 37% of their mean size (0.06 eV without RPBE)", "signs": "agree"}, "rates": {"about": "By transition-state theory, at kT/h over the highest in free energy of the top and the two sides, with no tunnelling, diffusion or count of equivalent paths. Where two fragments meet, a constant is per site, and is to be multiplied by both coverages. The adsorbate's atoms vibrate harmonically on a rigid slab, with imaginary modes and those under 50 cm⁻¹ raised to that, which understates the entropy of what is loosely bound.", "°C": [200, 300, 400], "forward": {"rev-vdW-DF2_zero_point_change_to_the_top_eV": -0.06, "rev-vdW-DF2_prefactor_over_the_top_at_300_°C_per_s": "5.3e+13", "log10_rate_constant_per_s": {"rev-vdW-DF2": [6.0, 7.4, 8.4], "r²SCAN+rVV10": [5.9, 7.4, 8.4], "optB88-vdW": [5.5, 7.0, 8.1], "RPBE": [7.7, 8.8, 9.6], "range": [2.2, 1.8, 1.5], "range_without_RPBE": [0.5, 0.4, 0.3]}}, "backward": {"rev-vdW-DF2_zero_point_change_to_the_top_eV": 0.01, "rev-vdW-DF2_prefactor_over_the_top_at_300_°C_per_s": "1.2e+12", "log10_rate_constant_per_s": {"rev-vdW-DF2": [8.7, 9.3, 9.7], "r²SCAN+rVV10": [9.2, 9.7, 10.1], "optB88-vdW": [8.8, 9.3, 9.7], "RPBE": [9.3, 9.8, 10.1], "range": [0.6, 0.5, 0.4], "range_without_RPBE": [0.5, 0.4, 0.4]}}}, "in_rev-vdW-DF2": {"apart": {"Mo(OH)Cl*": "Mo to 4 Mo; Cl to 1 Mo; O to 1 Mo", "Mo(OH)*": "Mo to 5 Mo", "Cl*": "Cl to 2 Mo"}, "along_the_path": {"before": {"eV_against_the_top_on_the_structures_mesh": -0.12, "parting_Mo1–Cl2_Å": 2.52, "bonded": "Mo to 5 Mo; Cl to 1 Mo"}, "top": {"eV_against_the_top_on_the_structures_mesh": 0.0, "parting_Mo1–Cl2_Å": 3.1, "bonded": "Mo to 5 Mo; Cl to 1 Mo"}, "after": {"eV_against_the_top_on_the_structures_mesh": -0.3, "parting_Mo1–Cl2_Å": 3.81, "bonded": "Mo to 5 Mo; Cl to 2 Mo"}}, "at_the_top": {"bonds_to_the_slab_Å": {"Mo1–Mo(s)": [2.5, 2.59, 2.6, 2.73, 3.35], "Cl2–Mo(s)": [2.45]}, "own_bonds_Å": {"Mo1–O3": 1.91, "O3–H4": 0.97}, "bader_charge_e": -0.49, "bader_charges_e": {"Mo1": 0.66, "Cl2": -0.61, "O3": -1.1, "H4": 0.57}, "work_function_eV": {"clean": 4.15, "with_it": 4.62}, "d_band_centre_of_the_bonded_atoms_when_clean_eV": -0.33, "largest_move_of_a_slab_atom_Å": 0.14, "wavenumbers_cm-1": "70i 70 75 89 147 169 171 236 243 543 648 3683", "structure_Å": "Mo1 0.00 0.00 1.30; Cl2 -2.18 -2.07 2.05; O3 0.21 0.22 3.18; H4 -0.33 -0.29 3.82; Mo(s) -0.03 -0.04 -2.05; Mo(s) 1.41 1.38 -0.23; Mo(s) -1.58 -1.58 -0.27; Mo(s) 1.43 -1.55 -0.23; Mo(s) -1.52 1.43 -0.23"}}, "run_times": ["a search for a fragment's poses with the learned potential PET-MAD (112 atoms): 1,329 s on 16 vCPUs (Intel Xeon).", "a search for a step's saddles with the learned potential PET-MAD (112 atoms): 603 s on 16 vCPUs (Intel Xeon).", "rev-vdW-DF2 search for a saddle and its ends in our DFT code, with the learned potential PET-MAD choosing the steps, 2 runs (112 atoms): 677 to 1,272 s each on 16 vCPUs (AMD EPYC).", "rev-vdW-DF2 relaxation of a slab in our DFT code (108 atoms): 56 s on 16 vCPUs (AMD EPYC).", "rev-vdW-DF2 single point on a slab in our DFT code, with a search for lower electronic states, 3 runs (108 to 112 atoms): 31 to 1,487 s each on 16 vCPUs (AMD EPYC, Intel Xeon).", "r²SCAN+rVV10 single point on a slab in our DFT code, with a search for lower electronic states, 2 runs (108 to 112 atoms): 227 to 415 s each on 16 vCPUs (AMD EPYC, Intel Xeon).", "optB88-vdW single point on a slab in our DFT code, with a search for lower electronic states, 2 runs (108 to 112 atoms): 67 to 95 s each on 16 vCPUs (AMD EPYC, Intel Xeon).", "RPBE single point on a slab in our DFT code, with a search for lower electronic states, 2 runs (108 to 112 atoms): 122 to 220 s each on 16 vCPUs (Intel Xeon).", "searches for saddles and their ends with a learned potential, and not DFT (112 atoms): 22 s on one shared H100.", "rev-vdW-DF2 force constants of an adsorbate by finite differences in our DFT code (112 atoms): 474 s on 16 vCPUs (AMD EPYC)."]}